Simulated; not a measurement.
{"formula": "CaLa2PdO6", "space_group": "P2_1/c", "property": "large polarons", "method": {"name": "r²SCAN, by Fröhlich's model and Feynman's solution of it, from the band masses, the Born charges and the vibrations at Γ", "program": "dft", "known_error": "In our tests on six simple semiconductors and halides, the electrons' coupling lay within 20% of the value that follows from measurements in five (listed by Devreese, arXiv:cond-mat/0004497) and was half of it in CuCl (whose measured phonon we took from memory), and holes, edges of d or f bands and compounds of Pb, Bi or Po weren't tested."}, "notes": ["Masses are in electron masses, at the polar phonons' energy from each band edge, and α is the Fröhlich coupling. The model leaves out short-range forces, which can trap a carrier whatever its α.", "Here k is in the reciprocal vectors of the cell that is given.", "The remaining notes are on the crystal's structure and ground state.", "In our tests on compounds of Rh, Ir, Pd, Pt or Au with oxygen or a halogen, the gap in r²SCAN was typically 30 to 50% narrower than HSE06's, which may itself be too wide."], "values": {"electron_frohlich_coupling": null, "electron_polaron_binding_meV": null, "electron_polaron_mass_m_e": null, "hole_frohlich_coupling": null, "hole_polaron_binding_meV": null, "hole_polaron_mass_m_e": null, "mean_longitudinal_polar_phonon_meV": 52}, "structure": {"cell": {"a": 5.681, "b": 5.91, "c": 9.891, "beta": 124.59}, "sites": [["Ca", "2a", 0, 0, 0], ["La", "4e", 0.2649, 0.0558, 0.749], ["Pd", "2d", 0.5, 0, 0.5], ["O", "4e", 0.1606, 0.0402, 0.267], ["O", "4e", 0.266, 0.6868, 0.0523], ["O", "4e", 0.379, 0.2171, 0.06]], "relaxed_in": "r²SCAN", "starting_structure": "a calculated one from the Alexandria database"}, "ground_state": {"method": "r²SCAN", "program": "dft", "energy_above_hull_meV_per_atom": 0, "magnetic_order": "none"}, "notes_on_the_results": {"notes": ["ε∞ is 5.26 and ε₀ is 19.7, and 1/ε∞ − 1/ε₀, as a mean over directions, is 0.140. The longitudinal polar modes that screen most lie between 25 and 80 meV. One mean stands for them only roughly.", "Electrons, at the zone-boundary point k = (0.5, 0.5, −0.5): the conductivity mass is 2.1, and α uses ⟨√m⟩² = 2.3, over 2 bands. Summed over the polar modes, α is 3.55, and with a mean phonon of 52 meV the length √(ħ/2mω) is 5.6 Å. The polaron is bound by 196 meV, and its mass is 4.9. The bands' mixing, which is left out, would make the polaron heavier. By direction and band, the masses run from about 1.1 to 6.4 or more, so one mass stands for them only roughly. So heavy a carrier, with so short a length, may really be a small polaron, which this model doesn't describe. None of these numbers for the electrons counts as a value, since in r²SCAN another valley at Γ, or a flat stretch of the band, lies within 0.05 eV of their edge, and the model leaves that out.", "Holes, at a point near k = (0.39, 0.38, −0.3): the conductivity mass is 2.8, and α uses ⟨√m⟩² = 4.0. Summed over the polar modes, α is 4.64, and with a mean phonon of 52 meV the length √(ħ/2mω) is 4.3 Å. The polaron is bound by 261 meV, and its mass is 9.5. By direction and band, the masses run from about 1.8 to 6.6 or more, so one mass stands for them only roughly. So heavy a carrier, with so short a length, may really be a small polaron, which this model doesn't describe. None of these numbers for the holes counts as a value, since in r²SCAN another valley at a point near k = (0.5, 0, 0), or a flat stretch of the band, lies within 0.05 eV of their edge, and the model leaves that out."]}, "run_times": {"this_property": ["r²SCAN DFPT Γ-point phonons, permittivity and Born charges with their ground state (20 atoms, 60 k-points, further k-points of its own for the field's response): 79 s on 16 vCPUs (Intel Xeon).", "r²SCAN single point with band energies, 2 runs (20 atoms, 36 k-points): 17 s (bands at 105 k-points) and 31 s (bands at 392 k-points) on 16 vCPUs (Intel Xeon).", "r²SCAN single point with band energies, 5 runs (20 atoms, 36 k-points): from 25 s (bands at 5 k-points) to 40 s (bands at 15 k-points) on 4 vCPUs (Intel Xeon), summing to 2.5 min.", "Together these used 44 vCPU-minutes."]}}